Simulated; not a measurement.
{"formula": "Tl2Hg3Se4", "space_group": "C2/c", "property": "the gap's shift by zero-point motion and by warming, and its slope", "method": {"name": "the gap with temperature, starting from the crystal as relaxed in r²SCAN+rVV10", "program": "VASP 6.6.1; our DFT code; the learned potential PET-OMAD", "settings": {"functional": "r2SCAN"}, "run_in": "r²SCAN", "in_general": "Second-order perturbation theory (Allen, Heine and Cardona, non-adiabatic) shifts the ground state's band edges by PBEsol's or r²SCAN's harmonic phonons, corrected for long polar waves. Thermal expansion comes from a learned potential, which relaxes the crystal itself, and its effect from the ground state's method. Anharmonicity, spin–orbit coupling and excitons are omitted. PBE's zero-point shifts mostly lie within 25% of measured ones (Miglio and others, 2020), and slopes are usually too gentle. A run that names no functional takes r²SCAN where the tool allows that for the crystal, and otherwise PBEsol. In our tests on 15 crystals, r²SCAN's zero-point shifts were 40% over measured ones at the median. PBEsol's shifts are ABINIT's or Quantum ESPRESSO 7.5's, with our own pseudopotentials. r²SCAN's are VASP's, from displaced supercells. Our scripts join the sums and work out α, the expansion, supercells' force constants and, outside ABINIT, the longest waves."}, "structure": {"cell": {"a": 12.01, "b": 6.972, "c": 13.282, "beta": 116.2}, "sites": [["Tl", "8f", 0.1661, 0.0861, 0.0472], ["Hg", "4e", 0, 0.1349, 0.25], ["Hg", "8f", 0.0572, 0.3802, 0.6528], ["Se", "8f", 0.0987, 0.3597, 0.4325], ["Se", "8f", 0.1839, 0.1026, 0.7624]], "relaxed_in": "r²SCAN+rVV10", "starting_structure": "a measured one from the Crystallography Open Database"}, "values": {"zero-point_shift_of_the_gap_with_r²SCAN's_phonons_in_meV": null, "shift_of_the_gap_at_300_K_from_the_static_crystal's_with_r²SCAN's_phonons_in_meV": null, "change_of_the_gap_with_temperature_near_300_K_with_r²SCAN's_phonons_in_meV/K": null, "change_of_the_gap_with_temperature_near_300_K_at_a_fixed_lattice_with_r²SCAN's_phonons_in_meV/K": -0.771, "zero-point_shift_of_the_gap_at_a_fixed_lattice_with_r²SCAN's_phonons_in_meV": -74, "shift_of_the_gap_at_300_K_at_a_fixed_lattice_with_r²SCAN's_phonons_in_meV": -272, "band_gap_at_300_K_with_r²SCAN's_phonons_in_eV": null, "Fröhlich_coupling_α_of_the_more_strongly_coupled_carrier_with_r²SCAN's_phonons": 1.7}, "notes_on_the_results": {"notes": ["The gap with temperature, by the non-adiabatic theory of Allen, Heine and Cardona in VASP, with r²SCAN's electrons and harmonic phonons in the ground state's own cell. Relaxed again in this calculation, the atoms move by up to 0.01 Å. Between the ground state's band edges this calculation has a gap of 1.33 eV.", "At a fixed lattice, zero-point motion moves the valence edge (at a point near k = (0.87, 0.32, −0.32)) by +40 meV and the conduction edge (at Γ) by −34, and so the gap by −74. At 300 K these are +136, −136 and −272 meV.", "For comparison, the long-range field of polar phonons alone would bind a hole by 23 meV (α = 1.7, with ⟨√m⟩² = 0.86 electron masses), and an electron by 11 meV (α = 0.84, with ⟨√m⟩² = 0.21 electron masses). That is Fröhlich's αħω, with ε∞ = 10.0, ε₀ = 22.9 and a mean polar phonon of 13 meV. The Born charges and ε∞ are by perturbation theory in our DFT code, with r²SCAN.", "The phonons' mean energy is 11 meV. The atoms' root mean square displacements along one axis at 0 and 300 K are, in pm: Se 4.9 and 15.4; Hg 4.6 and 18.0; Tl 4.8 and 19.1.", "The thermal expansion is left out, since in the learned potential PET-OMAD, which relaxes the structure in place of DFT, some modes change so steeply with strain that the approximation fails by 300 K, as it does near a soft mode or in a very anharmonic crystal. Taken at face value it gives a mean linear coefficient of 62.5 × 10⁻⁶/K.", "Without the expansion there are no totals. At a fixed lattice, the gap changes by −0.771 meV/K near 300 K.", "The phonons were calculated in one supercell, of 54 atoms and with one wave vector for its electrons, and interpolated to a mesh of 12×12×6, with a correction for longer polar waves. Halving that mesh moves the shifts at 0 and 300 K by 24 and 14 meV, and the slope by 0.05 meV/K. The sum's broadening, of 20 meV, makes the polar phonons' part of the slope a tenth or two too steep. The valence edge's shift was taken 0.07 Å⁻¹ from it, at the nearest point that the sums' meshes hold, which makes it less sure. Hg and Tl move so far that anharmonicity, which is left out, probably matters at 300 K. Spin–orbit coupling is left out, which with Hg and Tl can change an edge and its shift."]}, "run_times": {"this_calculation": ["Our DFT code, r²SCAN single point (18 atoms, 50 k-points): 26 s on 4 vCPUs (AMD EPYC).", "Our DFT code, r²SCAN DFPT permittivity and Born charges with their ground state (18 atoms, 50 k-points, 50-point k-mesh for the density and further k-points of its own for the field's response): 3.9 min on 16 vCPUs (AMD EPYC).", "The learned potential PET-OMAD, relaxation, and quasi-harmonic phonons in supercells (18-atom unit cell): 1.9 min on 16 vCPUs (Intel Xeon).", "Our DFT code, r²SCAN+rVV10 single point with band energies (18 atoms, 24 k-points, bands at 1 k-point): 34 s on 4 vCPUs (Intel Xeon).", "Our DFT code, r²SCAN+rVV10 single point with band energies, 2 runs (18 atoms, 24 k-points, bands at 13 k-points): 7 to 13 s each on 16 vCPUs."]}}